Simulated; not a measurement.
{"formula": "AuIn", "space_group": "Cmcm", "property": "band gap", "method": {"name": "HSE06, without phonons or spin–orbit coupling", "program": "dft", "known_error": "In our tests HSE06 closed several narrow gaps, of up to 0.3 eV, and an optical one of 0.75 eV. A zero can also be false where the real crystal has a lower symmetry."}, "structure": {"cell": {"a": 3.661, "b": 10.693, "c": 4.298}, "sites": [["Au", "4c", 0, 0.0908, 0.25], ["In", "4c", 0, 0.3531, 0.25]], "relaxed_in": "r²SCAN", "starting_structure": "a calculated one from the Alexandria database"}, "values": {"band_gap_eV": 0.0, "band_gap_with_spin_orbit_eV": null}, "measured": ["Measured on AuIn (phase not stated): band gap 0 eV (a metal, no gap)."], "ground_state": {"method": "r²SCAN", "program": "dft", "energy_above_hull_meV_per_atom": 8, "band_gap_eV": 0.0, "band_gap_with_spin_orbit_eV": 0.0, "magnetic_order": "none"}, "notes_on_the_results": {"notes": ["HSE06 with spin–orbit coupling wasn't run, since so plain a metal would have no gap with it either.", "The remaining notes are on the crystal's structure and ground state.", "The crystal's relaxation began in space group P2_1/m with 4 atoms in the primitive cell, and ended within 0.03 Å of the higher symmetry of space group Cmcm.", "The crystal lies 8 meV per atom above another structure of this formula, one from our own calculations in space group Cmcm too but with its atoms arranged differently."]}, "run_times": {"this_property": ["HSE06 single point with band energies (4 atoms, 180 k-points, bands at 8 k-points): 69 s on 16 vCPUs (AMD EPYC)."]}}